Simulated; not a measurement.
{"formula": "Ta2Mo3", "space_group": "R-3m", "property": "Bader charges", "method": {"name": "r²SCAN, with Bader's analysis of the density", "program": "our DFT code", "known_error": "In our tests on over 100 crystals, our DFT code's and VASP's mean charges of an element differed by 0.01 e in the median, and by about 0.3 e at most, in perchlorates, where our DFT code's match a calculation with all the electrons."}, "notes": ["Sites are numbered by element in the order of the structure's list, and are given only where an element's atoms differ by 0.05 e or more.", "A Bader charge is not an oxidation state: in a salt it's usually smaller, and in an alloy it also counts how the atoms share the space.", "Our own script averages the atoms' charges, and gives any maximum of the density on a bond between two like atoms of a non-metal or metalloid to those atoms.", "Electrons between the atoms, as in an electride, count as an atom's unless the density has a maximum there.", "The values leave out spin–orbit coupling."], "caution": "The crystal's structure or ground state is in some doubt; see the notes after the results.", "structure": {"cell": {"a": 4.512, "c": 14.009}, "sites": [["Ta", "6c", 0, 0, 0.3964], ["Mo", "3a", 0, 0, 0], ["Mo", "6c", 0, 0, 0.1954]], "relaxed_in": "r²SCAN", "starting_structure": "a calculated one from the Alexandria database"}, "values": {"mean_charges_e": {"Ta": 0.55, "Mo": -0.37}, "charges_of_unlike_sites_e": {"Mo1": -0.47, "Mo2": -0.31}, "mean_basin_volumes_Å3": {"Ta": 15.5, "Mo": 17.1}}, "ground_state": {"method": "r²SCAN", "program": "our DFT code", "energy_above_hull_meV_per_atom": 14, "magnetic_order": "none"}, "notes_on_the_results": {"notes": ["The remaining notes are on the crystal's structure and ground state.", "The crystal lies 14 meV per atom above another structure of this formula, one from Alexandria in space group I4/mmm."]}, "run_times": {"this_property": ["Our DFT code, r²SCAN single point with Bader charges (5 atoms, 11×11×11 k-mesh): 38 s on 4 vCPUs (Intel Xeon)."]}}